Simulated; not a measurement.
{"formula": "IrAl3", "space_group": "P6_3/mmc", "property": "shifts of the vibrations at Γ with pressure", "method": {"name": "harmonic modes at Γ, from force constants by perturbation theory in r²SCAN, in cells with 2% less and more volume, with the shape and atoms relaxed", "program": "The DFT code, with our own scripts for the modes and their slopes", "known_error": "In our only test on a metal, Sb, the slope was nearly twice the measured one, while in 14 insulators without moments, half of 62 measured slopes, all under 10 cm⁻¹ per GPa, were met within 0.4."}, "notes": ["A Grüneisen parameter is −d ln ν/d ln V, and a slope is that times the frequency over the bulk modulus, both at zero pressure and 0 K.", "In our tests, two codes' Grüneisen parameters differed by up to 0.15 for lines above 170 cm⁻¹, and mostly by up to 0.4 for those from 90 to 150, and none under 90 was compared. For a line near 90 cm⁻¹ that pressure softens fast, they were −5.9 and −4.4.", "The k-points can move a metal's low modes far: in our tests a denser mesh raised one by half in one metal, and made a large imaginary one real in another.", "The values leave out spin–orbit coupling."], "caution": "Some of these results are doubtful; see the notes after them.", "structure": {"cell": {"a": 4.271, "c": 7.743}, "sites": [["Ir", "2c", "1/3", "2/3", 0.25], ["Al", "2b", 0, 0, 0.25], ["Al", "4f", "1/3", "2/3", 0.5798]], "relaxed_in": "r²SCAN", "starting_structure": "a calculated one from the Materials Project"}, "values": {"highest_mode_slope_cm-1_per_GPa": 4.0, "highest_mode_gruneisen_parameter": 1.57, "least_gruneisen_parameter_of_modes_from_50_cm-1": 0.0, "modes": [{"frequency_cm-1": 75, "symmetry": "E2g", "allowed_in": "Raman", "gruneisen_parameter": 1.7, "slope_cm-1_per_GPa": 0.8, "kinetic_energy_and_motion": "Ir 91%"}, {"frequency_cm-1": 202, "symmetry": "A2u", "allowed_in": "infrared", "gruneisen_parameter": 0.86, "slope_cm-1_per_GPa": 1.1, "kinetic_energy_and_motion": "Al 77%, Ir 23%"}, {"frequency_cm-1": 209, "symmetry": "B1g", "allowed_in": "neither Raman nor infrared", "gruneisen_parameter": 0.0, "slope_cm-1_per_GPa": 0.0, "kinetic_energy_and_motion": "Al 99%"}, {"frequency_cm-1": 274, "symmetry": "A2u", "allowed_in": "infrared", "gruneisen_parameter": 1.95, "slope_cm-1_per_GPa": 3.2, "kinetic_energy_and_motion": "Al 94%"}, {"frequency_cm-1": 284, "symmetry": "E1g", "allowed_in": "Raman", "gruneisen_parameter": 1.71, "slope_cm-1_per_GPa": 3.0, "kinetic_energy_and_motion": "Al 100%"}, {"frequency_cm-1": 284, "symmetry": "E2g", "allowed_in": "Raman", "gruneisen_parameter": 1.8, "slope_cm-1_per_GPa": 3.1, "kinetic_energy_and_motion": "Al 95%"}, {"frequency_cm-1": 395, "symmetry": "E2g", "allowed_in": "Raman", "gruneisen_parameter": 1.69, "slope_cm-1_per_GPa": 4.1, "kinetic_energy_and_motion": "Al 96%"}, {"frequency_cm-1": 396, "symmetry": "E1u", "allowed_in": "infrared", "gruneisen_parameter": 1.67, "slope_cm-1_per_GPa": 4.0, "kinetic_energy_and_motion": "Al 96%"}, {"frequency_cm-1": 400, "symmetry": "A1g", "allowed_in": "Raman", "gruneisen_parameter": 1.77, "slope_cm-1_per_GPa": 4.3, "kinetic_energy_and_motion": "Al 100%"}, {"frequency_cm-1": 424, "symmetry": "B2u", "allowed_in": "neither Raman nor infrared", "gruneisen_parameter": 1.57, "slope_cm-1_per_GPa": 4.0, "kinetic_energy_and_motion": "Al 100%"}], "other_modes_as_cm-1_and_gruneisen_parameter": [[146, 1.9], [171, 2.33], [175, 2.73], [298, 2.11]], "bulk_modulus_GPa": 165, "percent_change_of_axes_for_1_percent_of_volume": {"a": 0.32, "c": 0.37}}, "ground_state": {"method": "r²SCAN", "program": "dft", "energy_above_hull_meV_per_atom": 0, "magnetic_order": "none"}, "notes_on_the_results": {"notes": ["If it's really a metal, free electrons largely hide the infrared lines.", "A separate calculation of its harmonic spectrum, by frozen waves, found no imaginary mode at its own wavevectors."]}, "run_times": {"this_property": ["r²SCAN relaxation in a fixed cell, 5 runs (8 atoms, 1,008 k-points): from 3 s (1 step) to 17 s (2 steps) on 16 vCPUs, summing to 50 s.", "r²SCAN DFPT Γ-point phonons with their ground state, 3 runs (8 atoms, 1,008 k-points): 52 s to 3.1 min each on 16 vCPUs (AMD EPYC), summing to 5.2 min.", "Together these used 96 vCPU-minutes."]}}